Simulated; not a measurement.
{"formula": "CrSBr", "space_group": "Pmmn", "property": "band gap", "method": {"name": "HSE06, without phonons or spin–orbit coupling", "program": "dft", "known_error": "In our tests on 44 magnetic insulators of 3d metals, HSE06 missed the measured gap, mostly an edge of absorption, by 0.7 eV on average, and was usually too wide."}, "notes": ["The remaining notes are on the crystal's structure and ground state.", "r²SCAN+rVV10 can choose the wrong magnetic order, or give one to a crystal that really has none."], "caution": "The crystal's structure or ground state is in some doubt; see the notes after the results.", "structure": {"origin_choice": 2, "cell": {"a": 3.527, "b": 4.744, "c": 7.961}, "sites": [["Cr", "2a", 0.25, 0.25, 0.1268], ["S", "2b", 0.25, 0.75, 0.0757], ["Br", "2b", 0.25, 0.75, 0.6498]], "relaxed_in": "r²SCAN+rVV10", "starting_structure": "a calculated one from the Materials Project"}, "values": {"band_gap_eV": 1.78, "gap_type": "direct", "valence_top_at": "Γ", "conduction_bottom_at": "Γ", "least_direct_gap_eV": 1.78}, "measured": ["Measured: band gap 1.54 eV (FeOCl-type layered, scanning tunnelling spectroscopy).", "Measured: band gap 1.5 eV (approximate).", "Measured: band gap 1.5 eV (single crystal, direct, approximate value).", "Measured: band gap 1.5 eV (FeOCl type, electronic gap, approximate).", "Measured: optical gap 1.37 eV (20 K, exciton resonance from polarised reflectance).", "Measured: optical gap 1.34 eV (295 K, exciton resonance from polarised reflectance)."], "ground_state": {"method": "r²SCAN+rVV10", "program": "dft", "energy_above_hull_meV_per_atom": 0, "band_gap_eV": 0.9, "magnetic_order": "ferromagnetic", "kind_of_order_is_decided_in_this_method": false}, "notes_on_the_results": {"notes": ["Both edges belong to the majority spin.", "The remaining notes are on the crystal's structure and ground state.", "The magnetic order is undecided, since the lowest states are too close to rank with confidence.", "The gap depends on the order: in r²SCAN+rVV10 and on the same k-points, another state, with opposed spins and no net moment, has a gap that is 0.17 eV wider."]}, "run_times": {"this_property": ["HSE06 single point with band energies (6 atoms, 64 k-points, bands at 1 k-point, spin-polarised): 16 s on 16 vCPUs (AMD EPYC)."]}}